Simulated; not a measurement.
{"formula": "MnCo2Ru", "space_group": "P4/mmm", "property": "Bader charges", "method": {"name": "r²SCAN, with Bader's analysis of the density", "program": "our DFT code", "known_error": "In our tests on over 100 crystals, our DFT code's and VASP's mean charges of an element differed by 0.01 e in the median, and by about 0.3 e at most, in perchlorates, where our DFT code's match a calculation with all the electrons."}, "notes": ["A Bader charge is not an oxidation state: in a salt it's usually smaller, and in an alloy it also counts how the atoms share the space.", "Our own script averages the atoms' charges, and gives any maximum of the density on a bond between two like atoms of a non-metal or metalloid to those atoms.", "Electrons between the atoms, as in an electride, count as an atom's unless the density has a maximum there.", "The remaining notes are on the crystal's structure and ground state.", "r²SCAN puts the magnetic metals Cr, Fe and Co too low in energy beside many of their compounds, so one that has been made can seem unstable, most of all where that element is among its competing phases.", "r²SCAN can give a metal moments that are too large, or that the real one lacks, and can choose the wrong order."], "caution": "The crystal's structure or ground state is in some doubt; see the notes after the results.", "structure": {"cell": {"a": 3.615, "c": 3.77}, "sites": [["Mn", "1a", 0, 0, 0], ["Co", "2e", 0, 0.5, 0.5], ["Ru", "1c", 0.5, 0.5, 0]], "relaxed_in": "r²SCAN", "starting_structure": "a calculated one from the Alexandria database"}, "values": {"mean_charges_e": {"Mn": 0.6, "Co": -0.02, "Ru": -0.57}, "mean_basin_volumes_Å3": {"Mn": 10.4, "Co": 11.5, "Ru": 15.9}}, "ground_state": {"method": "r²SCAN", "program": "our DFT code", "energy_above_hull_meV_per_atom": 145, "magnetic_order": "ferrimagnetic"}, "notes_on_the_results": {"notes": ["The remaining notes are on the crystal's structure and ground state.", "The ground state leaves out spin–orbit coupling, which is strong on Ru, and can change or remove the moments, and with them the order and any gap."]}, "run_times": {"this_property": ["Our DFT code, r²SCAN single point with Bader charges (4 atoms, 4,056 k-points, spin-polarised): 2.5 min on 4 vCPUs (Intel Xeon)."]}}